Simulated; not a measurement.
{"formula": "Pt3Ge2Si2", "space_group": "C2/m", "property": "band gap", "method": {"name": "HSE06, without phonons or spin–orbit coupling", "program": "dft", "known_error": "In our tests HSE06 closed several narrow gaps, of up to 0.3 eV, and an optical one of 0.75 eV. A zero can also be false where the real crystal has a lower symmetry."}, "values": {"band_gap_eV": 0.0, "band_gap_with_spin_orbit_eV": null}, "structure": {"cell": {"a": 12.292, "b": 3.781, "c": 5.123, "beta": 102.46}, "sites": [["Pt", "2a", 0, 0, 0], ["Pt", "4i", 0.1975, 0, 0.7856], ["Ge", "4i", 0.4483, 0, 0.2722], ["Si", "4i", 0.1877, 0, 0.3088]], "relaxed_in": "r²SCAN", "starting_structure": "a calculated one from the Alexandria database"}, "ground_state": {"method": "r²SCAN", "program": "dft", "energy_above_hull_meV_per_atom": 67, "band_gap_eV": 0.0, "band_gap_with_spin_orbit_eV": 0.0, "magnetic_order": "none"}, "notes_on_the_results": {"notes": ["HSE06 with spin–orbit coupling wasn't run, since so plain a metal would have no gap with it either."]}, "run_times": {"this_property": ["HSE06 single point with band energies (7 atoms, 144 k-points, bands at 6 k-points): 24 s on 16 vCPUs (AMD EPYC)."]}}